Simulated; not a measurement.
{"material": "amorphous Zr₀.₉Ga₀.₁O₁.₉₅ on 4H-SiC", "family": "amorphous insulators on GaN and silicon carbide", "design": {"channel": "4H-SiC", "host": "Zr", "guest": "Ga", "share": 0.1, "nitrogen": 0}, "what": "one periodic stack of amorphous Zr₀.₉Ga₀.₁O₁.₉₅ and 4H-SiC(0001), with two interfaces", "formula": "Ga4Zr31C120H24O80Si120", "method": "Quenched from the melt with the learned potential PET-MAD, and partly relaxed in r²SCAN with the channel's inner planes held. The barriers use this stack's line-up, HSE06 edges for the channel, and dielectric-dependent PBE0 edges for the vibrating glass. The channel is two mirrored halves, whose backs are capped with hydrogen and face each other across a gap.", "check_against_measurements": {"summary": "Barriers for holes were compared with 18 photoemission values from three groups, mostly of simple oxides on GaN. A change of insulator within one group's values was 0.63 eV off, against 1.03 eV for predicting no change, but among the metal oxides alone it was hardly better than predicting no change. Barriers for electrons failed the same check (1.6 eV off, no better than no change), and oxynitrides, the interface's own dipole and the other properties are unchecked.", "properties": {"barrier for holes": {"bar": "missed, with an error in a change of 0.63 eV, where 0.5 was allowed and predicting no change gives 1.03", "least_change_taken_as_resolved": "0.65 eV"}}, "failed": {"barrier for electrons": "an error in a change of 1.63 eV, against a bar of 0.50 and 1.60 for predicting no change"}}, "known_limit": "Against 12 measured cases on GaN and SiC, ten of this method's conduction edges were within about 0.8 eV, as often high as low. MgO's was about 3 eV too low, and that of an oxide of Al and Ti 1.5 eV too high. So a change in the barrier for electrons between insulators was no better than predicting none.", "caveats": ["By our own rule, a cell is partly crystallised if its cations' strongest Bragg peak is over half a perfect crystal's. Glassy ones have 0.15 to 0.4 of it, and some lie between.", "The hybrid's gaps of these glasses can miss those of real films by about 2 eV either way. Silica's is 9.9 eV against a measured 8.9 (Afanas'ev and Stesmans, 2000), and MgO's barriers on GaN are 2.3 eV for holes and 0.1 for electrons, against a measured 1.2 and 2.8 (Supardan and colleagues, 2019)."], "quench_ps": 13.8, "partly_crystallised": false, "strongest_bragg_peak_of_the_cations": 0.271, "barriers_ev": {"electrons": 0.302, "holes": 2.206}, "r2scan_gap_at_one_k_point_ev": 2.659, "largest_force_left_ev_angstrom": 0.084, "structure_from_learned_potential": {"lattice_angstrom": [[9.228, 5.328, 0.0], [-9.228, 5.328, 0.0], [0.0, 0.0, 45.129]], "sites_fractional": [["Si", 0.9978, 0.5055, 0.6076], ["Si", 0.1666, 0.8381, 0.6075], ["Si", 0.9975, 0.0009, 0.6086], ["Si", 0.1638, 0.336, 0.6077], ["Si", 0.3338, 0.6693, 0.6068], ["Si", 0.3335, 0.1697, 0.6089], ["Si", 0.4983, 0.5026, 0.6078], ["Si", 0.6626, 0.8348, 0.6071], ["Si", 0.4996, 0.0025, 0.6048], ["Si", 0.6709, 0.336, 0.6079], ["Si", 0.8324, 0.6722, 0.6063], ["Si", 0.8299, 0.1656, 0.6076], ["C", 0.1667, 0.6699, 0.5938], ["C", 0.3325, 0.0046, 0.5933], ["C", 0.1657, 0.1686, 0.5948], ["C", 0.3313, 0.5005, 0.5934], ["C", 0.4982, 0.8342, 0.5923], ["C", 0.5007, 0.3355, 0.5951], ["C", 0.6631, 0.6683, 0.5933], ["C", 0.8317, 0.0001, 0.5937], ["C", 0.6678, 0.1697, 0.5926], ["C", 0.8328, 0.5043, 0.5932], ["C", 0.0003, 0.8377, 0.5932], ["C", 0.9969, 0.3354, 0.5942], ["Si", 0.1666, 0.6672, 0.5517], ["Si", 0.3327, 0.0011, 0.5515], ["Si", 0.1665, 0.1667, 0.5521], ["Si", 0.3329, 0.4998, 0.5516], ["Si", 0.4997, 0.8331, 0.551], ["Si", 0.5, 0.3335, 0.5522], ["Si", 0.6657, 0.6668, 0.5515], ["Si", 0.8331, 0.9998, 0.5517], ["Si", 0.6673, 0.1675, 0.5512], ["Si", 0.8333, 0.5006, 0.5515], ["Si", 0.0001, 0.8344, 0.5516], ["Si", 0.9993, 0.3336, 0.5519], ["C", 0.1667, 0.5, 0.5376], ["C", 0.3333, 0.8333, 0.5376], ["C", 0.1667, 1.0, 0.5376], ["C", 0.3333, 0.3333, 0.5376], ["C", 0.5, 0.6667, 0.5376], ["C", 0.5, 0.1667, 0.5376], ["C", 0.6667, 0.5, 0.5376], ["C", 0.8333, 0.8333, 0.5376], ["C", 0.6667, 1.0, 0.5376], ["C", 0.8333, 0.3333, 0.5376], ["C", 0.0, 0.6667, 0.5376], ["C", 0.0, 0.1667, 0.5376], ["Si", 0.1667, 0.5, 0.4957], ["Si", 0.3333, 0.8333, 0.4957], ["Si", 0.1667, 1.0, 0.4957], ["Si", 0.3333, 0.3333, 0.4957], ["Si", 0.5, 0.6667, 0.4957], ["Si", 0.5, 0.1667, 0.4957], ["Si", 0.6667, 0.5, 0.4957], ["Si", 0.8333, 0.8333, 0.4957], ["Si", 0.6667, 1.0, 0.4957], ["Si", 0.8333, 0.3333, 0.4957], ["Si", 0.0, 0.6667, 0.4957], ["Si", 0.0, 0.1667, 0.4957], ["C", 0.1667, 0.6667, 0.4817], ["C", 0.3333, 0.0, 0.4817], ["C", 0.1667, 0.1667, 0.4817], ["C", 0.3333, 0.5, 0.4817], ["C", 0.5, 0.8333, 0.4817], ["C", 0.5, 0.3333, 0.4817], ["C", 0.6667, 0.6667, 0.4817], ["C", 0.8333, 0.0, 0.4817], ["C", 0.6667, 0.1667, 0.4817], ["C", 0.8333, 0.5, 0.4817], ["C", 0.0, 0.8333, 0.4817], ["C", 0.0, 0.3333, 0.4817], ["Si", 0.1667, 0.6667, 0.4399], ["Si", 0.3333, 0.0, 0.4399], ["Si", 0.1667, 0.1667, 0.4399], ["Si", 0.3333, 0.5, 0.4399], ["Si", 0.5, 0.8333, 0.4399], ["Si", 0.5, 0.3333, 0.4399], ["Si", 0.6667, 0.6667, 0.4399], ["Si", 0.8333, 0.0, 0.4399], ["Si", 0.6667, 0.1667, 0.4399], ["Si", 0.8333, 0.5, 0.4399], ["Si", 0.0, 0.8333, 0.4399], ["Si", 0.0, 0.3333, 0.4399], ["C", 1.0, 0.5, 0.426], ["C", 0.1667, 0.8333, 0.426], ["C", 0.0, 0.0, 0.426], ["C", 0.1667, 0.3333, 0.426], ["C", 0.3333, 0.6667, 0.426], ["C", 0.3333, 0.1667, 0.426], ["C", 0.5, 0.5, 0.426], ["C", 0.6667, 0.8333, 0.426], ["C", 0.5, 1.0, 0.426], ["C", 0.6667, 0.3333, 0.426], ["C", 0.8333, 0.6667, 0.426], ["C", 0.8333, 0.1667, 0.426], ["Si", 1.0, 0.5, 0.3841], ["Si", 0.1667, 0.8333, 0.3841], ["Si", 0.0, 0.0, 0.3841], ["Si", 0.1667, 0.3333, 0.3841], ["Si", 0.3333, 0.6667, 0.3841], ["Si", 0.3333, 0.1667, 0.3841], ["Si", 0.5, 0.5, 0.3841], ["Si", 0.6667, 0.8333, 0.3841], ["Si", 0.5, 1.0, 0.3841], ["Si", 0.6667, 0.3333, 0.3841], ["Si", 0.8333, 0.6667, 0.3841], ["Si", 0.8333, 0.1667, 0.3841], ["C", 0.1667, 0.6667, 0.3701], ["C", 0.3333, 0.0, 0.3701], ["C", 0.1667, 0.1667, 0.3701], ["C", 0.3333, 0.5, 0.3701], ["C", 0.5, 0.8333, 0.3701], ["C", 0.5, 0.3333, 0.3701], ["C", 0.6667, 0.6667, 0.3701], ["C", 0.8333, 0.0, 0.3701], ["C", 0.6667, 0.1667, 0.3701], ["C", 0.8333, 0.5, 0.3701], ["C", 0.0, 0.8333, 0.3701], ["C", 0.0, 0.3333, 0.3701], ["H", 0.1667, 0.6667, 0.3464], ["H", 0.3333, 0.0, 0.3464], ["H", 0.1667, 0.1667, 0.3464], ["H", 0.3333, 0.5, 0.3464], ["H", 0.5, 0.8333, 0.3464], ["H", 0.5, 0.3333, 0.3464], ["H", 0.6667, 0.6667, 0.3464], ["H", 0.8333, 0.0, 0.3464], ["H", 0.6667, 0.1667, 0.3464], ["H", 0.8333, 0.5, 0.3464], ["H", 0.0, 0.8333, 0.3464], ["H", 0.0, 0.3333, 0.3464], ["Si", 0.9985, 0.502, 0.9995], ["Si", 0.1652, 0.8319, 0.0003], ["Si", 0.0014, 0.002, 0.9999], ["Si", 0.1694, 0.3339, 0.9979], ["Si", 0.3348, 0.6691, 0.0004], ["Si", 0.3323, 0.1656, 0.9984], ["Si", 0.4986, 0.5015, 0.9991], ["Si", 0.666, 0.8329, 0.0003], ["Si", 0.4997, 0.9998, 0.999], ["Si", 0.6668, 0.3346, 0.9992], ["Si", 0.8299, 0.6694, 0.0013], ["Si", 0.8328, 0.1621, 0.999], ["C", 0.1666, 0.6666, 0.014], ["C", 0.3332, 0.9994, 0.013], ["C", 0.1675, 0.1679, 0.0134], ["C", 0.3319, 0.5007, 0.0135], ["C", 0.5005, 0.8354, 0.0138], ["C", 0.499, 0.3333, 0.0126], ["C", 0.6635, 0.6664, 0.0145], ["C", 0.8341, 0.9991, 0.0141], ["C", 0.6666, 0.1661, 0.0131], ["C", 0.8319, 0.5013, 0.0139], ["C", 0.0006, 0.835, 0.014], ["C", 0.0, 0.3329, 0.0118], ["Si", 0.1666, 0.6665, 0.0558], ["Si", 0.3335, 0.0001, 0.0554], ["Si", 0.167, 0.1672, 0.0553], ["Si", 0.3328, 0.4998, 0.0554], ["Si", 0.5002, 0.834, 0.0557], ["Si", 0.4996, 0.3333, 0.055], ["Si", 0.6658, 0.6663, 0.0559], ["Si", 0.8336, 0.0, 0.0557], ["Si", 0.6666, 0.1664, 0.0553], ["Si", 0.8328, 0.4999, 0.0557], ["Si", 0.0003, 0.8339, 0.0559], ["Si", 0.0002, 0.3332, 0.0548], ["C", 0.1667, 0.5, 0.0696], ["C", 0.3333, 0.8333, 0.0696], ["C", 0.1667, 1.0, 0.0696], ["C", 0.3333, 0.3333, 0.0696], ["C", 0.5, 0.6667, 0.0696], ["C", 0.5, 0.1667, 0.0696], ["C", 0.6667, 0.5, 0.0696], ["C", 0.8333, 0.8333, 0.0696], ["C", 0.6667, 1.0, 0.0696], ["C", 0.8333, 0.3333, 0.0696], ["C", 0.0, 0.6667, 0.0696], ["C", 0.0, 0.1667, 0.0696], ["Si", 0.1667, 0.5, 0.1116], ["Si", 0.3333, 0.8333, 0.1116], ["Si", 0.1667, 1.0, 0.1116], ["Si", 0.3333, 0.3333, 0.1116], ["Si", 0.5, 0.6667, 0.1116], ["Si", 0.5, 0.1667, 0.1116], ["Si", 0.6667, 0.5, 0.1116], ["Si", 0.8333, 0.8333, 0.1116], ["Si", 0.6667, 1.0, 0.1116], ["Si", 0.8333, 0.3333, 0.1116], ["Si", 0.0, 0.6667, 0.1116], ["Si", 0.0, 0.1667, 0.1116], ["C", 0.1667, 0.6667, 0.1256], ["C", 0.3333, 0.0, 0.1256], ["C", 0.1667, 0.1667, 0.1256], ["C", 0.3333, 0.5, 0.1256], ["C", 0.5, 0.8333, 0.1256], ["C", 0.5, 0.3333, 0.1256], ["C", 0.6667, 0.6667, 0.1256], ["C", 0.8333, 0.0, 0.1256], ["C", 0.6667, 0.1667, 0.1256], ["C", 0.8333, 0.5, 0.1256], ["C", 0.0, 0.8333, 0.1256], ["C", 0.0, 0.3333, 0.1256], ["Si", 0.1667, 0.6667, 0.1674], ["Si", 0.3333, 0.0, 0.1674], ["Si", 0.1667, 0.1667, 0.1674], ["Si", 0.3333, 0.5, 0.1674], ["Si", 0.5, 0.8333, 0.1674], ["Si", 0.5, 0.3333, 0.1674], ["Si", 0.6667, 0.6667, 0.1674], ["Si", 0.8333, 0.0, 0.1674], ["Si", 0.6667, 0.1667, 0.1674], ["Si", 0.8333, 0.5, 0.1674], ["Si", 0.0, 0.8333, 0.1674], ["Si", 0.0, 0.3333, 0.1674], ["C", 1.0, 0.5, 0.1812], ["C", 0.1667, 0.8333, 0.1812], ["C", 0.0, 0.0, 0.1812], ["C", 0.1667, 0.3333, 0.1812], ["C", 0.3333, 0.6667, 0.1812], ["C", 0.3333, 0.1667, 0.1812], ["C", 0.5, 0.5, 0.1812], ["C", 0.6667, 0.8333, 0.1812], ["C", 0.5, 1.0, 0.1812], ["C", 0.6667, 0.3333, 0.1812], ["C", 0.8333, 0.6667, 0.1812], ["C", 0.8333, 0.1667, 0.1812], ["Si", 1.0, 0.5, 0.2232], ["Si", 0.1667, 0.8333, 0.2232], ["Si", 0.0, 0.0, 0.2232], ["Si", 0.1667, 0.3333, 0.2232], ["Si", 0.3333, 0.6667, 0.2232], ["Si", 0.3333, 0.1667, 0.2232], ["Si", 0.5, 0.5, 0.2232], ["Si", 0.6667, 0.8333, 0.2232], ["Si", 0.5, 1.0, 0.2232], ["Si", 0.6667, 0.3333, 0.2232], ["Si", 0.8333, 0.6667, 0.2232], ["Si", 0.8333, 0.1667, 0.2232], ["C", 0.1667, 0.6667, 0.2371], ["C", 0.3333, 0.0, 0.2371], ["C", 0.1667, 0.1667, 0.2371], ["C", 0.3333, 0.5, 0.2371], ["C", 0.5, 0.8333, 0.2371], ["C", 0.5, 0.3333, 0.2371], ["C", 0.6667, 0.6667, 0.2371], ["C", 0.8333, 0.0, 0.2371], ["C", 0.6667, 0.1667, 0.2371], ["C", 0.8333, 0.5, 0.2371], ["C", 0.0, 0.8333, 0.2371], ["C", 0.0, 0.3333, 0.2371], ["H", 0.1667, 0.6667, 0.2609], ["H", 0.3333, 0.0, 0.2609], ["H", 0.1667, 0.1667, 0.2609], ["H", 0.3333, 0.5, 0.2609], ["H", 0.5, 0.8333, 0.2609], ["H", 0.5, 0.3333, 0.2609], ["H", 0.6667, 0.6667, 0.2609], ["H", 0.8333, 0.0, 0.2609], ["H", 0.6667, 0.1667, 0.2609], ["H", 0.8333, 0.5, 0.2609], ["H", 0.0, 0.8333, 0.2609], ["H", 0.0, 0.3333, 0.2609], ["O", 0.32, 0.1543, 0.9624], ["O", 0.8633, 0.8799, 0.8538], ["O", 0.6566, 0.687, 0.6958], ["O", 0.551, 0.214, 0.8708], ["O", 0.8475, 0.7642, 0.9078], ["Zr", 0.4046, 0.3083, 0.7746], ["O", 0.4367, 0.4101, 0.7318], ["O", 0.0008, 0.5172, 0.644], ["O", 0.699, 0.1867, 0.7017], ["O", 0.4913, 0.5103, 0.9633], ["O", 0.0065, 0.1852, 0.8104], ["O", 0.3386, 0.6628, 0.6433], ["Zr", 0.0798, 0.9587, 0.7439], ["Zr", 0.3536, 0.8537, 0.72], ["O", 0.7071, 0.924, 0.8968], ["Ga", 0.5124, 0.6815, 0.6684], ["Zr", 0.6183, 0.0391, 0.8798], ["O", 0.3331, 0.1736, 0.6465], ["O", 0.9008, 0.5183, 0.9043], ["O", 0.2629, 0.9347, 0.7491], ["Zr", 0.9998, 0.6694, 0.8102], ["O", 0.4278, 0.3199, 0.8207], ["O", 0.7782, 0.9179, 0.7847], ["Zr", 0.0495, 0.911, 0.8807], ["O", 0.2377, 0.6183, 0.9135], ["Zr", 0.3934, 0.3534, 0.6806], ["Zr", 0.1582, 0.5265, 0.6722], ["O", 0.5172, 0.6433, 0.9035], ["O", 0.1936, 0.1633, 0.7642], ["Zr", 0.3627, 0.5256, 0.9327], ["O", 0.5001, 0.18, 0.7697], ["O", 0.2531, 0.0758, 0.8933], ["O", 0.1848, 0.334, 0.9614], ["O", 0.3244, 0.7079, 0.7559], ["O", 0.3443, 0.683, 0.9637], ["Zr", 0.9603, 0.6543, 0.9385], ["O", 0.6798, 0.5243, 0.8676], ["O", 0.0869, 0.9247, 0.6971], ["O", 0.8569, 0.7942, 0.7333], ["O", 0.822, 0.1479, 0.6442], ["O", 0.8151, 0.9848, 0.6918], ["O", 0.1671, 0.8476, 0.6432], ["Zr", 0.6739, 0.7124, 0.8756], ["Ga", 0.2455, 0.9948, 0.6699], ["O", 0.1242, 0.7839, 0.9076], ["O", 0.0363, 0.7143, 0.8529], ["Ga", 0.6066, 0.7629, 0.7956], ["O", 0.1912, 0.2121, 0.6937], ["O", 0.8603, 0.609, 0.6949], ["O", 0.7796, 0.4179, 0.8263], ["O", 0.8312, 0.6854, 0.9651], ["O", 0.5006, 0.0018, 0.9612], ["O", 0.8247, 0.6911, 0.8099], ["Zr", 0.3435, 0.5474, 0.7385], ["O", 0.0391, 0.8782, 0.7855], ["Zr", 0.1953, 0.1721, 0.9311], ["Zr", 0.3577, 0.1507, 0.8516], ["Zr", 0.0028, 0.1708, 0.6759], ["O", 0.5232, 0.8326, 0.6981], ["Zr", 0.1091, 0.5966, 0.8785], ["O", 0.0019, 0.0081, 0.9631], ["O", 0.1342, 0.4045, 0.735], ["O", 0.7248, 0.2054, 0.9074], ["O", 0.2114, 0.7733, 0.8006], ["O", 0.9559, 0.3937, 0.8617], ["O", 0.3514, 0.5261, 0.6906], ["O", 0.2919, 0.3497, 0.9081], ["O", 0.1557, 0.338, 0.6444], ["Zr", 0.6349, 0.0192, 0.6727], ["Zr", 0.8234, 0.9144, 0.9332], ["O", 0.8443, 0.2407, 0.7737], ["Zr", 0.7286, 0.8902, 0.735], ["Zr", 0.269, 0.6141, 0.8057], ["Zr", 0.6784, 0.5499, 0.729], ["O", 0.5761, 0.6936, 0.7545], ["O", 0.8318, 0.6893, 0.6418], ["Zr", 0.6812, 0.2125, 0.7475], ["O", 0.9954, 0.5212, 0.9636], ["O", 0.9927, 0.0046, 0.6455], ["Zr", 0.8747, 0.7961, 0.6794], ["O", 0.4707, 0.814, 0.8048], ["O", 0.3001, 0.4517, 0.7819], ["O", 0.6718, 0.3284, 0.9629], ["O", 0.1602, 0.8213, 0.9633], ["O", 0.7656, 0.4182, 0.7341], ["O", 0.0079, 0.0464, 0.9074], ["O", 0.1988, 0.6813, 0.6997], ["Zr", 0.4006, 0.9473, 0.7864], ["O", 0.6716, 0.8357, 0.9642], ["O", 0.2486, 0.6049, 0.8484], ["Zr", 0.6456, 0.5045, 0.8208], ["Zr", 0.3148, 0.8207, 0.9331], ["O", 0.6485, 0.8343, 0.6438], ["Zr", 0.0529, 0.2531, 0.7649], ["Zr", 0.9482, 0.9598, 0.8143], ["O", 0.1347, 0.0225, 0.8408], ["Zr", 0.8872, 0.2868, 0.8211], ["O", 0.0437, 0.4964, 0.8012], ["O", 0.507, 0.0037, 0.6404], ["O", 0.3996, 0.0137, 0.6915], ["O", 0.7223, 0.1223, 0.841], ["O", 0.9469, 0.0707, 0.741], ["O", 0.9754, 0.345, 0.6868], ["Ga", 0.6775, 0.1758, 0.947], ["O", 0.5655, 0.9818, 0.7489], ["O", 0.6928, 0.3375, 0.6435], ["O", 0.4259, 0.9185, 0.8975], ["O", 0.4901, 0.5066, 0.6445], ["Zr", 0.7568, 0.3813, 0.8751], ["O", 0.3999, 0.0346, 0.8247], ["O", 0.8183, 0.1422, 0.9624], ["Zr", 0.795, 0.403, 0.6825], ["O", 0.58, 0.658, 0.8307], ["O", 0.5905, 0.3928, 0.6926], ["O", 0.6149, 0.4803, 0.7754]]}, "structure_after_r2scan": {"lattice_angstrom": [[9.228, 5.328, 0.0], [-9.228, 5.328, 0.0], [0.0, 0.0, 45.129]], "sites_fractional": [["Si", 0.9983, 0.5018, 0.6077], ["Si", 0.1667, 0.834, 0.6075], ["Si", 0.9986, 0.9973, 0.6084], ["Si", 0.1651, 0.3327, 0.6076], ["Si", 0.3346, 0.666, 0.6069], ["Si", 0.3345, 0.1662, 0.6087], ["Si", 0.4994, 0.4992, 0.6077], ["Si", 0.6634, 0.8316, 0.6069], ["Si", 0.5004, 0.9994, 0.6052], ["Si", 0.6717, 0.3327, 0.6077], ["Si", 0.8327, 0.6686, 0.6064], ["Si", 0.8311, 0.1625, 0.6075], ["C", 0.1671, 0.6667, 0.594], ["C", 0.3332, 0.0011, 0.5935], ["C", 0.1667, 0.1658, 0.5948], ["C", 0.3325, 0.4978, 0.5935], ["C", 0.4987, 0.8317, 0.5925], ["C", 0.5015, 0.3326, 0.5951], ["C", 0.6639, 0.6655, 0.5934], ["C", 0.8327, 0.9973, 0.5938], ["C", 0.6681, 0.1663, 0.5927], ["C", 0.8335, 0.5015, 0.5933], ["C", 0.0006, 0.8341, 0.5932], ["C", 0.9979, 0.3326, 0.5943], ["Si", 0.1667, 0.6666, 0.5518], ["Si", 0.333, 0.0005, 0.5516], ["Si", 0.1666, 0.1662, 0.5521], ["Si", 0.3331, 0.4994, 0.5516], ["Si", 0.4996, 0.8326, 0.5511], ["Si", 0.5001, 0.333, 0.5521], ["Si", 0.6658, 0.6664, 0.5515], ["Si", 0.8332, 0.9992, 0.5517], ["Si", 0.6674, 0.1669, 0.5513], ["Si", 0.8335, 0.5002, 0.5515], ["Si", 0.0002, 0.8338, 0.5516], ["Si", 0.9993, 0.3331, 0.5519], ["C", 0.1667, 0.5, 0.5376], ["C", 0.3333, 0.8333, 0.5376], ["C", 0.1667, 1.0, 0.5376], ["C", 0.3333, 0.3333, 0.5376], ["C", 0.5, 0.6667, 0.5376], ["C", 0.5, 0.1667, 0.5376], ["C", 0.6667, 0.5, 0.5376], ["C", 0.8333, 0.8333, 0.5376], ["C", 0.6667, 1.0, 0.5376], ["C", 0.8333, 0.3333, 0.5376], ["C", 0.0, 0.6667, 0.5376], ["C", 0.0, 0.1667, 0.5376], ["Si", 0.1667, 0.5, 0.4957], ["Si", 0.3333, 0.8333, 0.4957], ["Si", 0.1667, 1.0, 0.4957], ["Si", 0.3333, 0.3333, 0.4957], ["Si", 0.5, 0.6667, 0.4957], ["Si", 0.5, 0.1667, 0.4957], ["Si", 0.6667, 0.5, 0.4957], ["Si", 0.8333, 0.8333, 0.4957], ["Si", 0.6667, 1.0, 0.4957], ["Si", 0.8333, 0.3333, 0.4957], ["Si", 0.0, 0.6667, 0.4957], ["Si", 0.0, 0.1667, 0.4957], ["C", 0.1667, 0.6667, 0.4817], ["C", 0.3333, 0.0, 0.4817], ["C", 0.1667, 0.1667, 0.4817], ["C", 0.3333, 0.5, 0.4817], ["C", 0.5, 0.8333, 0.4817], ["C", 0.5, 0.3333, 0.4817], ["C", 0.6667, 0.6667, 0.4817], ["C", 0.8333, 0.0, 0.4817], ["C", 0.6667, 0.1667, 0.4817], ["C", 0.8333, 0.5, 0.4817], ["C", 0.0, 0.8333, 0.4817], ["C", 0.0, 0.3333, 0.4817], ["Si", 0.1667, 0.6667, 0.4399], ["Si", 0.3333, 0.0, 0.4399], ["Si", 0.1667, 0.1667, 0.4399], ["Si", 0.3333, 0.5, 0.4399], ["Si", 0.5, 0.8333, 0.4399], ["Si", 0.5, 0.3333, 0.4399], ["Si", 0.6667, 0.6667, 0.4399], ["Si", 0.8333, 0.0, 0.4399], ["Si", 0.6667, 0.1667, 0.4399], ["Si", 0.8333, 0.5, 0.4399], ["Si", 0.0, 0.8333, 0.4399], ["Si", 0.0, 0.3333, 0.4399], ["C", 1.0, 0.5, 0.426], ["C", 0.1667, 0.8333, 0.426], ["C", 0.0, 0.0, 0.426], ["C", 0.1667, 0.3333, 0.426], ["C", 0.3333, 0.6667, 0.426], ["C", 0.3333, 0.1667, 0.426], ["C", 0.5, 0.5, 0.426], ["C", 0.6667, 0.8333, 0.426], ["C", 0.5, 1.0, 0.426], ["C", 0.6667, 0.3333, 0.426], ["C", 0.8333, 0.6667, 0.426], ["C", 0.8333, 0.1667, 0.426], ["Si", 1.0, 0.5, 0.3841], ["Si", 0.1667, 0.8333, 0.3841], ["Si", 0.0, 0.0, 0.3841], ["Si", 0.1667, 0.3333, 0.3841], ["Si", 0.3333, 0.6667, 0.3841], ["Si", 0.3333, 0.1667, 0.3841], ["Si", 0.5, 0.5, 0.3841], ["Si", 0.6667, 0.8333, 0.3841], ["Si", 0.5, 1.0, 0.3841], ["Si", 0.6667, 0.3333, 0.3841], ["Si", 0.8333, 0.6667, 0.3841], ["Si", 0.8333, 0.1667, 0.3841], ["C", 0.1667, 0.6667, 0.3701], ["C", 0.3333, 0.0, 0.3701], ["C", 0.1667, 0.1667, 0.3701], ["C", 0.3333, 0.5, 0.3701], ["C", 0.5, 0.8333, 0.3701], ["C", 0.5, 0.3333, 0.3701], ["C", 0.6667, 0.6667, 0.3701], ["C", 0.8333, 0.0, 0.3701], ["C", 0.6667, 0.1667, 0.3701], ["C", 0.8333, 0.5, 0.3701], ["C", 0.0, 0.8333, 0.3701], ["C", 0.0, 0.3333, 0.3701], ["H", 0.1667, 0.6667, 0.3464], ["H", 0.3333, 0.0, 0.3464], ["H", 0.1667, 0.1667, 0.3464], ["H", 0.3333, 0.5, 0.3464], ["H", 0.5, 0.8333, 0.3464], ["H", 0.5, 0.3333, 0.3464], ["H", 0.6667, 0.6667, 0.3464], ["H", 0.8333, 0.0, 0.3464], ["H", 0.6667, 0.1667, 0.3464], ["H", 0.8333, 0.5, 0.3464], ["H", 0.0, 0.8333, 0.3464], ["H", 0.0, 0.3333, 0.3464], ["Si", 0.9991, 0.5006, 1.0], ["Si", 0.165, 0.8305, 0.0001], ["Si", 0.001, 0.002, 0.0006], ["Si", 0.1695, 0.3329, 0.9984], ["Si", 0.3355, 0.6678, 0.0008], ["Si", 0.332, 0.1646, 0.9987], ["Si", 0.4994, 0.5006, 0.9995], ["Si", 0.6668, 0.8341, 0.0005], ["Si", 0.4995, 0.9993, 0.9996], ["Si", 0.6666, 0.334, 0.9992], ["Si", 0.8316, 0.6708, 0.0007], ["Si", 0.8336, 0.1637, 0.9999], ["C", 0.1671, 0.6659, 0.014], ["C", 0.3326, 0.9983, 0.013], ["C", 0.1678, 0.1673, 0.0137], ["C", 0.3328, 0.5, 0.0137], ["C", 0.5008, 0.835, 0.014], ["C", 0.4992, 0.3325, 0.0128], ["C", 0.6651, 0.6668, 0.0142], ["C", 0.8341, 0.9995, 0.0145], ["C", 0.6663, 0.1663, 0.0135], ["C", 0.8322, 0.502, 0.0135], ["C", 0.001, 0.8346, 0.0139], ["C", 0.0011, 0.3332, 0.0124], ["Si", 0.1667, 0.6664, 0.0558], ["Si", 0.3332, 0.9996, 0.0554], ["Si", 0.167, 0.167, 0.0555], ["Si", 0.3328, 0.4996, 0.0555], ["Si", 0.5003, 0.8339, 0.0558], ["Si", 0.4996, 0.333, 0.0551], ["Si", 0.6662, 0.6664, 0.0558], ["Si", 0.8335, 0.9999, 0.0559], ["Si", 0.6662, 0.1663, 0.0555], ["Si", 0.8327, 0.5002, 0.0555], ["Si", 0.0004, 0.8336, 0.0558], ["Si", 0.0006, 0.3333, 0.0551], ["C", 0.1667, 0.5, 0.0696], ["C", 0.3333, 0.8333, 0.0696], ["C", 0.1667, 1.0, 0.0696], ["C", 0.3333, 0.3333, 0.0696], ["C", 0.5, 0.6667, 0.0696], ["C", 0.5, 0.1667, 0.0696], ["C", 0.6667, 0.5, 0.0696], ["C", 0.8333, 0.8333, 0.0696], ["C", 0.6667, 1.0, 0.0696], ["C", 0.8333, 0.3333, 0.0696], ["C", 0.0, 0.6667, 0.0696], ["C", 0.0, 0.1667, 0.0696], ["Si", 0.1667, 0.5, 0.1116], ["Si", 0.3333, 0.8333, 0.1116], ["Si", 0.1667, 1.0, 0.1116], ["Si", 0.3333, 0.3333, 0.1116], ["Si", 0.5, 0.6667, 0.1116], ["Si", 0.5, 0.1667, 0.1116], ["Si", 0.6667, 0.5, 0.1116], ["Si", 0.8333, 0.8333, 0.1116], ["Si", 0.6667, 1.0, 0.1116], ["Si", 0.8333, 0.3333, 0.1116], ["Si", 0.0, 0.6667, 0.1116], ["Si", 0.0, 0.1667, 0.1116], ["C", 0.1667, 0.6667, 0.1256], ["C", 0.3333, 0.0, 0.1256], ["C", 0.1667, 0.1667, 0.1256], ["C", 0.3333, 0.5, 0.1256], ["C", 0.5, 0.8333, 0.1256], ["C", 0.5, 0.3333, 0.1256], ["C", 0.6667, 0.6667, 0.1256], ["C", 0.8333, 0.0, 0.1256], ["C", 0.6667, 0.1667, 0.1256], ["C", 0.8333, 0.5, 0.1256], ["C", 0.0, 0.8333, 0.1256], ["C", 0.0, 0.3333, 0.1256], ["Si", 0.1667, 0.6667, 0.1674], ["Si", 0.3333, 0.0, 0.1674], ["Si", 0.1667, 0.1667, 0.1674], ["Si", 0.3333, 0.5, 0.1674], ["Si", 0.5, 0.8333, 0.1674], ["Si", 0.5, 0.3333, 0.1674], ["Si", 0.6667, 0.6667, 0.1674], ["Si", 0.8333, 0.0, 0.1674], ["Si", 0.6667, 0.1667, 0.1674], ["Si", 0.8333, 0.5, 0.1674], ["Si", 0.0, 0.8333, 0.1674], ["Si", 0.0, 0.3333, 0.1674], ["C", 1.0, 0.5, 0.1812], ["C", 0.1667, 0.8333, 0.1812], ["C", 0.0, 0.0, 0.1812], ["C", 0.1667, 0.3333, 0.1812], ["C", 0.3333, 0.6667, 0.1812], ["C", 0.3333, 0.1667, 0.1812], ["C", 0.5, 0.5, 0.1812], ["C", 0.6667, 0.8333, 0.1812], ["C", 0.5, 1.0, 0.1812], ["C", 0.6667, 0.3333, 0.1812], ["C", 0.8333, 0.6667, 0.1812], ["C", 0.8333, 0.1667, 0.1812], ["Si", 1.0, 0.5, 0.2232], ["Si", 0.1667, 0.8333, 0.2232], ["Si", 0.0, 0.0, 0.2232], ["Si", 0.1667, 0.3333, 0.2232], ["Si", 0.3333, 0.6667, 0.2232], ["Si", 0.3333, 0.1667, 0.2232], ["Si", 0.5, 0.5, 0.2232], ["Si", 0.6667, 0.8333, 0.2232], ["Si", 0.5, 1.0, 0.2232], ["Si", 0.6667, 0.3333, 0.2232], ["Si", 0.8333, 0.6667, 0.2232], ["Si", 0.8333, 0.1667, 0.2232], ["C", 0.1667, 0.6667, 0.2371], ["C", 0.3333, 0.0, 0.2371], ["C", 0.1667, 0.1667, 0.2371], ["C", 0.3333, 0.5, 0.2371], ["C", 0.5, 0.8333, 0.2371], ["C", 0.5, 0.3333, 0.2371], ["C", 0.6667, 0.6667, 0.2371], ["C", 0.8333, 0.0, 0.2371], ["C", 0.6667, 0.1667, 0.2371], ["C", 0.8333, 0.5, 0.2371], ["C", 0.0, 0.8333, 0.2371], ["C", 0.0, 0.3333, 0.2371], ["H", 0.1667, 0.6667, 0.2609], ["H", 0.3333, 0.0, 0.2609], ["H", 0.1667, 0.1667, 0.2609], ["H", 0.3333, 0.5, 0.2609], ["H", 0.5, 0.8333, 0.2609], ["H", 0.5, 0.3333, 0.2609], ["H", 0.6667, 0.6667, 0.2609], ["H", 0.8333, 0.0, 0.2609], ["H", 0.6667, 0.1667, 0.2609], ["H", 0.8333, 0.5, 0.2609], ["H", 0.0, 0.8333, 0.2609], ["H", 0.0, 0.3333, 0.2609], ["O", 0.3189, 0.1514, 0.9626], ["O", 0.8696, 0.862, 0.8541], ["O", 0.666, 0.6821, 0.696], ["O", 0.5542, 0.1994, 0.8713], ["O", 0.8524, 0.7355, 0.9068], ["Zr", 0.4168, 0.2923, 0.7742], ["O", 0.4443, 0.3961, 0.7318], ["O", 0.0015, 0.5088, 0.6444], ["O", 0.7043, 0.1761, 0.701], ["O", 0.4939, 0.5063, 0.9637], ["O", 0.0123, 0.1622, 0.8107], ["O", 0.3399, 0.6569, 0.6435], ["Zr", 0.089, 0.9414, 0.744], ["Zr", 0.3603, 0.8403, 0.7193], ["O", 0.712, 0.8965, 0.8978], ["Ga", 0.5193, 0.6733, 0.6686], ["Zr", 0.6292, 0.0172, 0.8824], ["O", 0.3376, 0.1675, 0.6464], ["O", 0.906, 0.497, 0.9036], ["O", 0.2731, 0.9189, 0.7497], ["Zr", 0.0108, 0.6487, 0.8098], ["O", 0.4405, 0.3031, 0.8199], ["O", 0.7871, 0.8987, 0.7849], ["Zr", 0.0571, 0.8959, 0.8805], ["O", 0.2471, 0.612, 0.9139], ["Zr", 0.4003, 0.3446, 0.6803], ["Zr", 0.1629, 0.519, 0.6716], ["O", 0.5259, 0.6174, 0.9041], ["O", 0.2049, 0.1458, 0.7645], ["Zr", 0.3624, 0.5142, 0.933], ["O", 0.513, 0.1652, 0.7696], ["O", 0.2557, 0.0638, 0.8929], ["O", 0.1855, 0.3302, 0.9619], ["O", 0.3382, 0.6975, 0.7552], ["O", 0.3457, 0.678, 0.9642], ["Zr", 0.9576, 0.6376, 0.9372], ["O", 0.6895, 0.5021, 0.8667], ["O", 0.0944, 0.914, 0.6973], ["O", 0.8648, 0.778, 0.7332], ["O", 0.8258, 0.1442, 0.6443], ["O", 0.8248, 0.9789, 0.6924], ["O", 0.1666, 0.8401, 0.6434], ["Zr", 0.6801, 0.6871, 0.8756], ["Ga", 0.2519, 0.9876, 0.6696], ["O", 0.127, 0.7676, 0.9076], ["O", 0.0506, 0.7, 0.8522], ["Ga", 0.6158, 0.7427, 0.7952], ["O", 0.1973, 0.2037, 0.6936], ["O", 0.8672, 0.597, 0.6946], ["O", 0.7985, 0.4078, 0.8247], ["O", 0.8377, 0.6921, 0.9638], ["O", 0.5, 0.9998, 0.9618], ["O", 0.8383, 0.6784, 0.8114], ["Zr", 0.3494, 0.5309, 0.739], ["O", 0.0474, 0.8531, 0.7847], ["Zr", 0.1886, 0.1607, 0.9319], ["Zr", 0.3663, 0.1338, 0.8512], ["Zr", 0.0093, 0.1627, 0.6755], ["O", 0.5289, 0.8239, 0.6971], ["Zr", 0.1178, 0.5828, 0.8787], ["O", 0.0001, 0.0059, 0.9638], ["O", 0.1413, 0.3873, 0.7363], ["O", 0.7273, 0.1874, 0.9086], ["O", 0.2237, 0.7528, 0.801], ["O", 0.9738, 0.3819, 0.8614], ["O", 0.3575, 0.5169, 0.6909], ["O", 0.2802, 0.3364, 0.9086], ["O", 0.1592, 0.3329, 0.6444], ["Zr", 0.6414, 0.0101, 0.6716], ["Zr", 0.8256, 0.8782, 0.935], ["O", 0.8559, 0.2267, 0.7739], ["Zr", 0.7371, 0.8761, 0.735], ["Zr", 0.2853, 0.5977, 0.8075], ["Zr", 0.687, 0.5374, 0.7288], ["O", 0.5844, 0.6777, 0.7543], ["O", 0.8302, 0.6812, 0.6419], ["Zr", 0.6934, 0.199, 0.7471], ["O", 0.9955, 0.515, 0.964], ["O", 0.9971, 0.9992, 0.6454], ["Zr", 0.8837, 0.7852, 0.6795], ["O", 0.484, 0.7984, 0.8052], ["O", 0.3137, 0.4381, 0.7825], ["O", 0.6725, 0.3276, 0.9629], ["O", 0.1589, 0.8153, 0.963], ["O", 0.7728, 0.4051, 0.7342], ["O", 0.0058, 0.0172, 0.9085], ["O", 0.2013, 0.6687, 0.7003], ["Zr", 0.4103, 0.9283, 0.7861], ["O", 0.6732, 0.837, 0.9644], ["O", 0.2643, 0.5914, 0.8499], ["Zr", 0.6584, 0.4873, 0.8204], ["Zr", 0.3178, 0.8146, 0.9343], ["O", 0.65, 0.8296, 0.6438], ["Zr", 0.0623, 0.2331, 0.7654], ["Zr", 0.9546, 0.9327, 0.8144], ["O", 0.1417, 0.0017, 0.8402], ["Zr", 0.9048, 0.2728, 0.8212], ["O", 0.0614, 0.4772, 0.8021], ["O", 0.5088, 0.9999, 0.641], ["O", 0.4003, 0.0046, 0.6925], ["O", 0.7394, 0.1326, 0.8459], ["O", 0.956, 0.0508, 0.742], ["O", 0.9842, 0.3374, 0.6874], ["Ga", 0.6781, 0.1725, 0.948], ["O", 0.582, 0.9687, 0.7488], ["O", 0.6944, 0.3309, 0.6433], ["O", 0.4337, 0.9075, 0.8988], ["O", 0.4941, 0.5012, 0.6447], ["Zr", 0.7653, 0.3548, 0.8737], ["O", 0.4098, 0.0172, 0.8242], ["O", 0.822, 0.1495, 0.9639], ["Zr", 0.8004, 0.3915, 0.6815], ["O", 0.5874, 0.6372, 0.8303], ["O", 0.5975, 0.3842, 0.6924], ["O", 0.6259, 0.4675, 0.7752]]}, "definitions": "The barrier for holes is the channel's valence edge less the insulator's, and that for electrons is the insulator's conduction edge less the channel's. By our own rule, the glass's valence edge passes over one filled level for every 20 anions, which in oxides usually puts it 0.2 to 0.7 eV under the highest, and with nitrogen can put it further. Its conduction edge passes over up to as many empty levels that are spread over fewer than ten atoms.", "run_times": ["r²SCAN and HSE06 on the channel's crystal (8 atoms): 8 s on 16 vCPUs (Intel Xeon).", "melt, quench and vibrations of the glass with PET-MAD, 6 runs (103 atoms): 2,707 to 3,228 s each on 4 vCPUs (AMD EPYC).", "r²SCAN relaxation of the glass in the DFT code, 6 runs (103 atoms): 132 to 308 s each on 16 vCPUs (AMD EPYC).", "levels of the glass in the DFT code, once with HSE06 and twice with dielectric-dependent PBE0, 6 runs (103 atoms): 269 to 403 s each on 16 vCPUs (AMD EPYC, Intel Xeon).", "melt and quench of the insulator on the channel with PET-MAD, 10 runs (283 atoms): 872 to 1,449 s each on 16 vCPUs (AMD EPYC, Intel Xeon).", "r²SCAN relaxation of the stack in the DFT code, 10 runs (379 atoms): 278 to 440 s each on 16 vCPUs (Intel Xeon)."]}